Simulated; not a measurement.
{"formula": "Ti6CBi", "space_group": "R-3m", "property": "optical response and colour of a metal", "method": {"name": "r²SCAN", "program": "dft", "known_error": "In our tests on 21 metals, its reflectance near 633 nm missed the measured one by 4 percentage points in the median, but by 19 to 28 in copper, TiN and AuAl₂, and in an earlier test by 38 in VN."}, "notes": ["The spectrum is that of independent particles, without local fields or spin–orbit coupling. The free electrons' damping isn't calculated, but taken as 0.1 eV. The transitions between bands are smeared by 0.1 eV, and their lifetimes, which would smooth peaks and dips, are left out.", "A reflectance is a flat surface's at normal incidence, and the colour is that of its mirror reflection in daylight. They and ε are means over polarisations. The film is free-standing and has that mean ε, and the sunlight is AM1.5G. The sphere is far smaller than the wavelength, and a value for a range is a mean over photon energy.", "The lowest plasmon is taken as the first energy at which ε₁ rises through zero with an ε₂ under 2, or under 5 if that zero is sharp. The strongest peak of energy loss can lie far higher. Over 8 eV ε₁ often grazes zero, so the plasmon can be many eV wide, and another zero could have counted. Its energy hasn't been tested against measurement."], "values": {"unscreened_plasma_energy_of_free_electrons_eV": 2.48, "least_unscreened_plasma_energy_over_polarisations_eV": 2.17, "polarisation_of_plasmon_and_onset": "along c", "lowest_plasmon_eV": 16.77, "interband_onset_eV": null, "reflectance_percent": {"450 nm": 52, "550 nm": 59, "633 nm": 58, "650 nm": 58}, "permittivity_at_633_nm": {"ε1": 4.1, "ε2": 31}, "interband_ε2": {"0.5 eV": 36, "0.75 eV": 29, "1 eV": 26, "1.25 eV": 31, "1.5 eV": 28, "2 eV": 31, "3 eV": 12, "5 eV": 9.2}, "colour_CIELAB": {"L*": 81, "a*": -2, "b*": 7, "C*": 7}, "sunlight_absorbed_by_an_opaque_piece_percent": 45, "daylight_through_a_10_nm_film_percent": 18, "width_of_hyperbolic_range_eV": 0.0, "absorption_of_a_small_sphere_in_water_um2_per_um3": {"400 to 700 nm": 14, "700 to 1350 nm": 3.7}, "mean_interband_ε2_from_800_to_2500_nm": 29}, "structure": {"cell": {"a": 8.172, "c": 6.972}, "sites": [["Ti", "18h", 0.1284, 0.8716, 0.1461], ["C", "3a", 0, 0, 0], ["Bi", "3b", 0, 0, 0.5]], "relaxed_in": "r²SCAN", "starting_structure": "a calculated one from the Alexandria database"}, "ground_state": {"method": "r²SCAN", "program": "dft", "energy_above_hull_meV_per_atom": 54, "magnetic_order": "none"}, "notes_on_the_results": {"notes": ["The free electrons' plasma energy is 2.48 eV (2.2 across c and 3.0 along c). The plasmon is given for light polarised along c, where the crystal conducts best. That polarisation's ε₁ first rises through zero at 0.60 eV, but with an ε₂ of 34 that is too damped to count as a plasmon. The lowest zero that is sharp, or has little loss, is the plasmon at 16.77 eV.", "For light polarised along c, the ε₂ of the transitions between bands is already over 1 at 0.3 eV, the lowest energy that is looked at, so no onset is given. A clear window, in which it stays under 1 just above the plasmon, is looked for only where the plasmon lies under 5 eV.", "At 633 nm, depending on the polarisation, it reflects 57% across c and 62% along c, a contrast of 5 points.", "The absorption of a small sphere of it in water has no strong, clear peak between 0.5 and 5 eV, but rises to 57 μm² per μm³ by 5 eV. The sphere's plasmon needs ε₁ near −3.5 and a small ε₂.", "From 3.47 eV to 4.86 eV, ε₁ is negative for one polarisation and positive for another, and that is the widest of several such stretches. But to count as hyperbolic it has to be larger in size than ε₂ in both, and no such range is 0.05 eV wide. Within that stretch it comes nearest at 4.48 eV, where ε is 3.3 + 9.9i across c and −3.6 + 9.1i along c."]}, "run_times": {"this_property": ["r²SCAN single point with independent-particle optics (8 atoms, 8×8×8 k-mesh, 119 bands, k·p interpolation between the k-points): 72 s on 4 vCPUs (AMD EPYC)."]}}